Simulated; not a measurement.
{"formula": "Y4MgCr3O12", "space_group": "P-1", "property": "magnetic ground state among collinear orders", "method": {"name": "r²SCAN+U (U = 1 eV on Cr)", "program": "dft", "known_error": "On oxides and halides with a U in our tests, it told rightly whether a magnet has a net moment or is an antiferromagnet in 158 of 184, missed measured ordered moments by 0.3 μB on average, and gave an order to 10 of 11 that really have none. Its competing phases and elements may have used one too. Put on one zero, their energies agreed within 0.13 meV per atom in nine of ten, but about one magnetic run in fifty ended in another state."}, "notes": ["The moments are spins alone, and a site's is that within a sphere whose radius is about 0.4 of its atom's shortest bond.", "A label such as Cr1 counts that element's sites, in the structure's order.", "In our tests on oxides, the gap in r²SCAN with a U missed measured ones by 0.5 eV on average, and was about as often too wide as too narrow."], "caution": "Some of these results are doubtful; see the notes after them.", "structure": {"cell": {"a": 5.24, "b": 5.526, "c": 7.577, "alpha": 90.12, "beta": 90.12, "gamma": 90.16}, "sites": [["Y", "2i", 0.0182, 0.43, 0.749], ["Y", "2i", 0.4871, 0.9353, 0.7478], ["Mg", "1a", 0, 0, 0], ["Cr", "1b", 0, 0, 0.5], ["Cr", "1e", 0.5, 0.5, 0], ["Cr", "1h", 0.5, 0.5, 0.5], ["O", "2i", 0.1045, 0.9627, 0.253], ["O", "2i", 0.1939, 0.6968, 0.5553], ["O", "2i", 0.2066, 0.6843, 0.9479], ["O", "2i", 0.3083, 0.1983, 0.5537], ["O", "2i", 0.3197, 0.209, 0.9453], ["O", "2i", 0.3925, 0.4625, 0.2487]], "relaxed_in": "r²SCAN+U (U = 1 eV on Cr)", "starting_structure": "a guess, made by putting other elements into another crystal's structure, and relaxing or resizing it with learned potentials"}, "values": {"magnetic_order": "ferrimagnetic", "kind_of_order_is_decided_in_this_method": true, "net_moment_μB_per_formula_unit": 2.0, "magnetisation_T": 0.11, "site_moments_μB": {"Cr1": 2.36, "Cr2": 1.68, "Cr3": -2.38}, "list_of_orders": [{"order": "the ground state's order (spins opposed in all of the Cr2–Cr3 pairs at 3.79 Å, all of the Cr1–Cr3 pairs at 3.81 Å and none of the Cr1–Cr1 pairs at 5.24 Å)", "energy_meV_per_magnetic_atom": -12.8}, {"order": "spins opposed in half of the Cr2–Cr3 pairs at 3.79 Å, all of the Cr1–Cr3 pairs at 3.81 Å and none of the Cr1–Cr1 pairs at 5.24 Å", "energy_meV_per_magnetic_atom": -10.8}, {"order": "spins opposed in none of the Cr2–Cr3 pairs at 3.79 Å, all of the Cr1–Cr3 pairs at 3.81 Å and none of the Cr1–Cr1 pairs at 5.24 Å", "energy_meV_per_magnetic_atom": -9.4}, {"order": "parallel spins", "energy_meV_per_magnetic_atom": 0}]}, "ground_state": {"method": "r²SCAN+U", "program": "dft", "energy_above_hull_meV_per_atom": 5}, "notes_on_the_results": {"notes": ["By their coarse meshes of k-points, the list's energies can be several meV off.", "Spins are opposed in all of the Cr2–Cr3 pairs at 3.79 Å and in all of the Cr1–Cr3 pairs at 3.81 Å. The pairs that O bridges at over 140° are Cr–O–Cr at 3.80 Å (145 to 146°), all opposed.", "This is the lowest state found from 26 collinear starts. The list's distances and energies, per Cr, are from rougher runs with fewer k-points, on the structure relaxed from parallel spins. With the two compared states relaxed and with the full k-points, this state lies 13.6 meV per Cr below parallel spins. The list leaves out further states, from −7.1 up.", "The electrons with a U may settle in several states, and this is the lowest that a search found in this cell."]}}